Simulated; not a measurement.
{"formula": "CaRu(BO3)2", "space_group": "R-3", "property": "electric field gradients and quadrupole couplings", "method": {"name": "r²SCAN", "program": "dft", "known_error": "In our tests on 74 crystals, none a known magnet or with a U, 83 quadrupole couplings lay typically 10% from the measured ones, but small ones can be far off, and in four salts with nearly degenerate d orbitals Fe's Mössbauer splittings were mostly 1.6 to 3 times too large."}, "notes": ["The gradients are for atoms at rest. Vzz is the tensor's principal value of largest size. A coupling is the size of eQVzz/h, for the isotope's tabulated quadrupole moment Q (Stone, IAEA, INDC(NDS)-0833, 2021).", "The remaining notes are on the crystal's structure and ground state.", "r²SCAN can choose the wrong magnetic order, or give one to a crystal that really has none."], "caution": "Some of these results are doubtful; see the notes after them.", "values": {"sites": {"Ca": {"Vzz_1e21_V_per_m2": -2.49, "asymmetry": 0.02, "isotope": "43Ca", "quadrupole_coupling_size_MHz": 2.46, "highest_NQR_line_MHz": 0.526}, "Ru": {"Vzz_1e21_V_per_m2": 22.1, "asymmetry": 0.16, "isotope": "101Ru", "quadrupole_coupling_size_MHz": 246, "highest_NQR_line_MHz": 73.5}, "B": {"Vzz_1e21_V_per_m2": 2.75, "asymmetry": 0.07, "Vzz_axis": "along c", "isotope": "11B", "quadrupole_coupling_size_MHz": 2.7, "highest_NQR_line_MHz": 1.35}, "O": {"Vzz_1e21_V_per_m2": 7.9, "asymmetry": 0.94, "isotope": "17O", "quadrupole_coupling_size_MHz": 4.89, "highest_NQR_line_MHz": 1.31}}}, "structure": {"cell": {"a": 4.806, "c": 15.881}, "sites": [["Ca", "3a", 0, 0, 0], ["Ru", "3b", 0, 0, 0.5], ["B", "6c", 0, 0, 0.2369], ["O", "18f", 0.0333, 0.3013, 0.2403]], "relaxed_in": "r²SCAN", "starting_structure": "a calculated one from the Open Quantum Materials Database"}, "ground_state": {"method": "r²SCAN", "program": "dft", "energy_above_hull_meV_per_atom": 69, "magnetic_order": "antiferromagnetic"}, "notes_on_the_results": {"notes": ["By Löwdin's projections, B's p orbital along the axis of Vzz holds 0.51 electrons, and the two across it 0.64 each on average. These counts move charge from anions to cations, so they compare only between sites with like neighbours, and to about 0.03 electron. In our tests an imbalance of under 0.2 electron followed the gradient poorly.", "The gradients are those of the magnetic state, whose order, uneven filling of the orbitals or slight distortion can give a site a gradient or an asymmetry that the structure's symmetry forbids. Where it makes a site's atoms differ, the largest is given. Vzz runs from +7.46 to +7.90 at O. An NQR line leaves out the hyperfine field of that order, which would split it.", "Where the asymmetry is near 1, Vzz's sign and axis say little.", "The remaining notes are on the crystal's structure and ground state.", "In its magnetic order, a distortion strains the crystal by up to 1.1% and shifts atoms by up to 0.02 Å, which is averaged out in the structure that is given.", "Without a U, the gap in r²SCAN of a compound with moments on an open d shell can be several times too narrow.", "The ground state leaves out spin–orbit coupling, which is strong on Ru, and can change or remove the moments, and with them the order and any gap."]}, "run_times": {"this_property": ["r²SCAN single point with electric field gradients (20 atoms, 256 k-points, spin-polarised): 53 s on 16 vCPUs (AMD EPYC).", "r²SCAN single point (20 atoms, 256 k-points, spin-polarised): 76 s on 16 vCPUs (AMD EPYC).", "Together these used 34 vCPU-minutes."]}}